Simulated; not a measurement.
{"step": "Hf(CH3O)(MeCp)* → Hf(CH3O)* + (MeCp)*", "abbreviations": {"MeCp": "methylcyclopentadienyl, C6H7"}, "face": "HfSi(210)", "about": "Part of a network of reactions for the thermal atomic layer deposition of HfSi on itself. The slab was cut from the crystal at rev-vdW-DF2's lattice (a = 6.878, b = 3.778, c = 5.234 Å), and is 6.0 Å thick, with its lowest 42% of atoms held and Si outermost. In rev-vdW-DF2 it had the lowest surface energy of 39 endings of 9 low-index faces that aren't polar, each in its smallest cell, at chemical potentials midway between those of the film's equilibria with its two neighbouring solids. In rev-vdW-DF2's tests of this slab with Cl, CO and an adatom, a finer k-mesh than the energies' moved an energy of adsorption by up to 0.004 eV (0.2%), a wider cell (where the site was the same) by 0.009 eV (0.5%), and more held layers by 0.07 eV (4.1%), where the percentages are of those energies' mean size.", "method": "Plane-wave PAW DFT in our DFT code. rev-vdW-DF2 made the structures and vibrations, from starts that learned potentials proposed, and r²SCAN+rVV10, optB88-vdW and RPBE are single points on those structures. optB88-vdW is close kin to rev-vdW-DF2, so their agreement shows little, and RPBE has no dispersion, so it binds large fragments too weakly. A star marks what is adsorbed. Each fragment is alone in its cell on a clean face, where a film that grows is crowded and rough. Energies are electronic, with no zero-point energy unless they say so. The slab is Hf24Si24, with its lowest 20 atoms held, in a cell of 1.07 nm² by 25 Å, with a dipole correction. Its k-mesh is 2×2 shifted for structures and 3×3 for energies, which are extrapolated from a Gaussian smearing of 0.2 eV. Each energy had a search for lower electronic states. rev-vdW-DF2's also tested for a magnet, and the other methods have spin only where it found one. Wavenumbers are with the slab held still, so by the reduced mass the stretch of a bond to one of its atoms is too low, by up to about half where that atom is much the lighter. Reactants and products are each at their lowest found, and apart, from runs that aren't among those timed here. Atoms count as bonded within 1.22 times the sum of their covalent radii plus 0.1 Å, and hollows of different stacking aren't told apart.", "search": "The learned potential PET-MAD began 32 scans, and refined the lowest, which it also tried at 24 other places. Another learned potential climbed from 32 copies of the lowest tops. DFT tried 1 of the lowest paths, and a lower one may exist. Moves between sites and conformers are taken to be faster than the step. One calculator jumped between all these structures, which is the likely cause of any warning on its trajectory's energy.", "known_errors": ["Against 15 barriers of small molecules on Ru, Rh, Ir and NiAl, derived from measurements (three are those of functionals that match molecular beams, one of them RPBE), the mean absolute error was 0.41 eV (46% of the mean size) in rev-vdW-DF2, 0.50 (55%) in r²SCAN+rVV10, 0.35 (39%) in optB88-vdW and 0.16 (18%) in RPBE. On average rev-vdW-DF2 put the 7 from the gas 0.56 eV (77%) too low, the 5 splittings on the surface 0.29 eV (31%) too low and the 3 recombinations 0.28 eV (22%) too high. In rev-vdW-DF2, 29 differences between them of over 0.2 eV (0.87 on average) were 58% off, and 86% had the right sign. So rev-vdW-DF2 missed our pass mark (0.2 eV and 25%, with differences under 50% off and 85% right in sign). RPBE met it. Trends between faces are barely tested. No measured case had a halogen, a precursor or a large ligand, or was on Mo or a silicide.", "In all 26 whole reactions that were checked against tabulated enthalpies (of metal halides, carbonyls and RuO₄), all four methods put the way from the gaseous precursor to the film too far uphill, by a mean 1.6 to 1.9 eV a molecule (47% to 57% of the mean size). Their spread doesn't show this error, and how it's shared among the steps is unknown.", "A random 162 steps were searched again on PET-MAD alone, about three times as hard and from another seed. In rev-vdW-DF2 its top was over 0.1 eV lower (about 14% of a typical barrier) in 24, and that much higher in 11. Only 10 of the lower ones were converged saddles that lead to the products, and those were at most 0.5 eV lower.", "As a test of the program alone, VASP made r²SCAN+rVV10 single points on the same structures for 1099 steps of smaller fragments without spin. Its barriers differed from our DFT code's by a mean 0.004 eV (0.6% of their mean size), and by at most 0.03."], "outcome": "The top is a saddle that was converged on DFT's forces, with a negative curvature along its mode. DFT relaxations from its two sides gave the structures before and after it. Those could stop at 0.05 eV/Å, so either may be a shelf and no true minimum. It's the highest point of a path of several stages, not all of which DFT followed. The reactants are still whole on both sides of this saddle, so it only changes how they're bound. ", "top_above_the_reactants_eV": {"rev-vdW-DF2": 2.08, "r²SCAN+rVV10": 2.31, "optB88-vdW": 2.02, "RPBE": 2.31, "range": "0.29 eV, 13% of their mean size (0.29 eV without RPBE)"}, "reaction_energy_eV": {"rev-vdW-DF2": 1.54, "r²SCAN+rVV10": 1.87, "optB88-vdW": 1.53, "RPBE": 1.69, "range": "0.34 eV, 21% of their mean size (0.34 eV without RPBE)", "signs": "agree"}, "rates": {"about": "By transition-state theory, at kT/h over the highest in free energy of the top and the two sides, with no tunnelling, diffusion or count of equivalent paths. Where two fragments meet, a constant is per site, and is to be multiplied by both coverages. The adsorbate's atoms vibrate harmonically on a rigid slab, with imaginary modes and those under 50 cm⁻¹ raised to that, which understates the entropy of what is loosely bound.", "°C": [200, 300, 400], "forward": {"rev-vdW-DF2_zero_point_change_to_the_top_eV": -0.07, "rev-vdW-DF2_prefactor_over_the_top_at_300_°C_per_s": "8.4e+12", "log10_rate_constant_per_s": {"rev-vdW-DF2": [-8.6, -4.8, -2.1], "r²SCAN+rVV10": [-11.0, -6.7, -3.8], "optB88-vdW": [-7.9, -4.2, -1.7], "RPBE": [-10.9, -6.7, -3.8], "range": [3.1, 2.5, 2.1], "range_without_RPBE": [3.1, 2.5, 2.1]}}, "backward": {"rev-vdW-DF2_zero_point_change_to_the_top_eV": -0.08, "rev-vdW-DF2_prefactor_over_the_top_at_300_°C_per_s": "9.2e+12", "log10_rate_constant_per_s": {"rev-vdW-DF2": [8.0, 8.9, 9.5], "r²SCAN+rVV10": [9.1, 9.8, 10.3], "optB88-vdW": [8.5, 9.3, 9.9], "RPBE": [7.3, 8.3, 9.0], "range": [1.8, 1.5, 1.3], "range_without_RPBE": [1.1, 0.9, 0.8]}}}, "in_rev-vdW-DF2": {"apart": {"Hf(CH3O)(MeCp)*": "Hf to 4 Hf and 2 Si; O to 1 Hf", "Hf(CH3O)*": "Hf to 4 Hf and 2 Si; O to 1 Hf", "(MeCp)*": "C to 1 Hf (×5)"}, "along_the_path": {"before": {"eV_against_the_top_on_the_structures_mesh": -1.93, "parting_Hf1–C13_Å": 2.5, "bonded": "Hf to 3 Hf and 2 Si; O to 1 Hf"}, "top": {"eV_against_the_top_on_the_structures_mesh": 0.0, "parting_Hf1–C13_Å": 2.45, "bonded": "Hf to 2 Hf and 2 Si; C to 1 Hf (×2); O to 1 Hf"}, "after": {"eV_against_the_top_on_the_structures_mesh": -0.08, "parting_Hf1–C13_Å": 2.5, "bonded": "Hf to 3 Hf and 2 Si; C to 1 Hf (×5); O to 1 Hf"}}, "at_the_top": {"bonds_to_the_slab_Å": {"Hf1–Si(s)": [2.69, 2.86], "Hf1–Hf(s)": [2.79, 3.3], "C7–Hf(s)": [2.54], "C9–Hf(s)": [2.53], "O19–Hf(s)": [2.2]}, "own_bonds_Å": {"C2–C6": 1.49, "C6–C7": 1.41, "C7–C9": 1.43, "Hf1–C11": 2.79, "C9–C11": 1.42, "Hf1–C13": 2.45, "C6–C13": 1.44, "C11–C13": 1.43, "Hf1–H14": 2.24, "Hf1–O19": 2.09, "C15–O19": 1.43}, "bader_charge_e": -0.22, "bader_charges_e": {"Hf1": 1.23, "C2": 0.02, "C6": -0.06, "C7": -0.17, "C9": -0.18, "C11": -0.18, "C13": -0.27, "C15": 0.48, "O19": -1.23}, "work_function_eV": {"clean": 4.4, "with_it": 3.35}, "d_band_centre_of_the_bonded_atoms_when_clean_eV": 1.4, "largest_move_of_a_slab_atom_Å": 0.49, "wavenumbers_cm-1": "37i 44 49 57 68 82 110 113 131 132 148 165 177 256 277 303 328 387 568 592 619 678 693 771 800 828 930 957 1004 1006 1010 1033 1050 1129 1145 1208 1213 1320 1340 1358 1374 1415 1417 1427 1436 1438 1473 2768 2898 2898 2948 2967 2982 3007 3061 3127 3139", "structure_Å": "Hf1 0.00 0.00 1.56; C2 -3.24 2.84 2.92; H3 -3.06 3.07 3.98; H4 -4.20 3.27 2.63; H5 -2.45 3.35 2.34; C6 -3.22 1.37 2.68; C7 -4.33 0.53 2.44; H8 -5.37 0.87 2.43; C9 -3.89 -0.82 2.32; H10 -4.51 -1.71 2.24; C11 -2.48 -0.83 2.54; H12 -1.89 -1.75 2.60; C13 -2.07 0.52 2.77; H14 -1.14 0.85 3.29; C15 2.88 -0.18 2.95; H16 3.54 0.68 2.73; H17 3.51 -1.07 3.14; H18 2.28 0.03 3.85; O19 2.03 -0.43 1.83; Si(s) 0.96 1.16 -0.88; Hf(s) -0.63 -1.10 -0.93; Hf(s) 2.64 -0.82 -0.24; Si(s) -1.29 1.71 -0.07; Hf(s) -3.56 0.23 0.04"}}, "run_times": ["a search for a fragment's poses with the learned potential PET-MAD (67 atoms): 1,001 s on 16 vCPUs (Intel Xeon).", "a search for a step's saddles with the learned potential PET-MAD (67 atoms): 1,082 s on 16 vCPUs (Intel Xeon).", "rev-vdW-DF2 search for a saddle and its ends in our DFT code, with the learned potential PET-MAD choosing the steps, 2 runs (67 atoms): 146 to 3,891 s each on 16 vCPUs (AMD EPYC).", "rev-vdW-DF2 relaxation of a slab in our DFT code (48 atoms): 69 s on 16 vCPUs (Intel Xeon).", "rev-vdW-DF2 single point on a slab in our DFT code, with a search for lower electronic states, 3 runs (48 to 67 atoms): 46 to 428 s each on 16 vCPUs (AMD EPYC, Intel Xeon).", "r²SCAN+rVV10 single point on a slab in our DFT code, with a search for lower electronic states, 2 runs (48 to 67 atoms): 94 to 117 s each on 16 vCPUs (AMD EPYC).", "optB88-vdW single point on a slab in our DFT code, with a search for lower electronic states, 2 runs (48 to 67 atoms): 55 to 141 s each on 16 vCPUs (Intel Xeon).", "RPBE single point on a slab in our DFT code, with a search for lower electronic states, 2 runs (48 to 67 atoms): 33 to 172 s each on 16 vCPUs (AMD EPYC, Intel Xeon).", "searches for saddles and their ends with a learned potential, and not DFT (67 atoms): 26 s on one shared H100.", "rev-vdW-DF2 force constants of an adsorbate by finite differences in our DFT code, 4 runs (67 atoms): 305 to 683 s each on 16 vCPUs (AMD EPYC, Intel Xeon)."]}